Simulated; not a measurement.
{"formula": "TbPdGa2", "space_group": "Cmcm", "property": "relaxed structure and formation energy", "method": {"name": "r²SCAN", "program": "our DFT code", "known_error": "On compounds of trivalent lanthanides with 4f in the core in our tests, it missed measured volumes by 1.5% and five formation enthalpies by 0.1 eV per atom on average. Its competing phases and elements may have used one too. Put on one zero, their energies agreed within 0.13 meV per atom in nine of ten, but about one magnetic run in fifty ended in another state."}, "notes": ["A learned potential took the relaxation's first steps, and DFT finished it. No distortion of lower symmetry was looked for, except any that an order of spins or orbitals brings, so the crystal may be unstable against one.", "The hull is built from a list of measured and predicted phases of these elements, in the same method. Most of those were relaxed by a learned potential and then loosely by DFT, which in a few left the potential's cell as it was.", "The states at the Fermi level are averaged over about 0.1 eV.", "Our list of phases has no other structure of this formula, so none was compared.", "Tb is calculated as trivalent, with its 4f electrons held in the core, so their moment and levels are left out. Its PAW file is pslibrary's, regenerated with an added f projector that was set by agreement with VASP.", "Holding 4f in the core leaves false steps in formation energy from one lanthanide to the next. The energy above the hull mostly cancels these steps. A frozen 4f shell overstates the lanthanides' contraction. In our r²SCAN tests against measured cells, insulators' volumes were typically 2% too large with Pr or Nd and 1 to 2% too small with Dy to Tm, against 0.5% too large with Y, La or Lu."], "structure": {"cell": {"a": 4.418, "b": 10.105, "c": 6.577}, "sites": [["Tb", "4c", 0, 0.0896, 0.25], ["Pd", "4c", 0, 0.7998, 0.25], ["Ga", "8f", 0, 0.3729, 0.0546]], "relaxed_in": "r²SCAN", "before_relaxation": {"source": "a calculated one from the Materials Project", "space_group": "Cmcm", "cell": {"a": 4.424, "b": 10.126, "c": 6.559}, "sites": [["Tb", "4c", 0, 0.0892, 0.25], ["Pd", "4c", 0, 0.7996, 0.25], ["Ga", "8f", 0, 0.3728, 0.055]]}}, "values": {"formation_energy_eV_per_atom": -0.864, "energy_above_hull_meV_per_atom": 0, "band_gap_eV": 0.0, "states_at_fermi_level_per_eV_per_atom": 0.4, "unenhanced_sommerfeld_coefficient_mJ_per_K2_per_mol_of_atoms": 0.94, "density_g_per_cm3": 9.16, "volume_Å3_per_atom": 18.35, "magnetic_order_without_4f_moments": "none", "dimensions_of_bonding": 3, "is_polar": false, "nearest_neighbours_Å": {"Ga–Ga": 2.57, "Pd–Ga": 2.66, "Tb–Pd": 2.93}, "neighbours": {"Tb": "5 Pd (1 at 2.93, 2 at 3.06 and 2 at 3.47 Å), 10 Ga (4 at 3.01, 2 at 3.14 and 4 at 3.37 Å) and 2 Tb at 3.75 Å", "Pd": "6 Ga at 2.66 Å and 5 Tb (1 at 2.93, 2 at 3.06 and 2 at 3.47 Å)", "Ga": "2 Ga at 2.57 and 2.67 Å, 3 Pd at 2.66 Å and 5 Tb (2 at 3.01, 1 at 3.14 and 2 at 3.37 Å)"}, "lowest_mixture_of_other_formulas": [{"formula": "Tb2Pd3Ga5", "space_group": "Ibam", "share_of_atoms": 0.625, "formation_energy_eV_per_atom": -0.83, "structure_is_from": "Alexandria"}, {"formula": "Tb3Pd2Ga4", "space_group": "C2/m", "share_of_atoms": 0.281, "formation_energy_eV_per_atom": -0.899, "structure_is_from": "Alexandria"}, {"formula": "TbGa2", "space_group": "P6/mmm", "share_of_atoms": 0.094, "formation_energy_eV_per_atom": -0.785, "structure_is_from": "the Materials Project"}], "energy_above_that_mixture_meV_per_atom": -19}, "notes_on_the_results": {"notes": ["The formation energy is relative to hcp Tb (taken without spin, though weak 5d moments would lower it by about 20 meV per atom), fcc Pd (ferromagnetic in r²SCAN, unlike the real metal; the moments lower it by about 10 meV per atom) and α-Ga.", "The relaxed crystal is itself among the listed phases, one from the Materials Project, and the Materials Project or the COD lists a sample in its space group.", "No lower state came from starting with parallel or opposed spins."]}, "run_times": {"relaxation_and_ground_state": ["The learned potential PET-OMat, first guess at the structure, which DFT may not use (8 atoms): 11 s on 4 vCPUs (Intel Xeon).", "Our DFT code, r²SCAN single point, 8 runs (8 atoms): from 8 s (240 k-points, light settings) to 29 s (240 k-points, spin-polarised, light settings) on 4 vCPUs, summing to 2.4 min.", "Our DFT code, r²SCAN single point, 4 runs (16 atoms, spin-polarised, light settings): from 12 s (120 k-points) to 17 s (160 k-points) on 16 vCPUs (AMD EPYC), summing to 59 s.", "Our DFT code, r²SCAN relaxation (8 atoms, 240 k-points, 6 steps): 8 s on 16 vCPUs (AMD EPYC).", "Our DFT code, r²SCAN single point with band energies (8 atoms, 288 k-points, bands at 262 k-points): 13 s on 16 vCPUs (AMD EPYC).", "Together these used 32 vCPU-minutes."]}}